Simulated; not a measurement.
{"formula": "RbAuP", "space_group": "Cmce", "property": "Mössbauer parameters", "of": {"nucleus": "197Au"}, "method": {"name": "r²SCAN+rVV10", "program": "dft", "known_error": "Those of linear gold(I) were 11 to 38% too small, and those of square-planar gold(III) up to 1.9 mm/s off, most of all where the measured one is near zero."}, "notes": ["Spin–orbit coupling is left out, which can move the gradients at and beside Au. In our tests it moved some heavy elements' by next to nothing, and Bi's in Bi₂Se₃ by over half.", "The line was fitted to shifts from −1.47 to +2.45 mm/s, so one outside that range may be further off."], "caution": "The crystal's structure or ground state is in some doubt; see the notes after the results.", "values": {"sites": {"Au": {"isomer_shift_mm_per_s": null, "quadrupole_splitting_mm_per_s": -7.58, "Vzz_1e21_V_per_m2": -70.3, "asymmetry": 0.31, "Vzz_axis": "towards a neighbouring P"}}}, "structure": {"cell": {"a": 6.628, "b": 12.233, "c": 8.166}, "sites": [["Rb", "8f", 0, 0.147, 0.1212], ["Au", "8e", 0.25, 0.4084, 0.25], ["P", "8f", 0, 0.088, 0.5414]], "relaxed_in": "r²SCAN+rVV10", "starting_structure": "a guess, made by putting other elements into another crystal's structure, and relaxing or resizing it with learned potentials"}, "ground_state": {"method": "r²SCAN+rVV10", "program": "dft", "energy_above_hull_meV_per_atom": 0, "magnetic_order": "none"}, "notes_on_the_results": {"notes": ["The parameters are for atoms at rest. Velocities are for the γ ray of 77.3 keV. The splitting has the sign of eQVzz, for the ground level's tabulated quadrupole moment Q of +547 mb (Stone, IAEA, INDC(NDS)-0833, 2021).", "At Au the isomer shift comes out as +5.31 mm/s.", "By Löwdin's projections in the DFT code, Au's d orbitals hold 9.71 electrons, and dxy + dx²−y² − (dxz + dyz)/2 − dz² is +0.22, with z along the axis of Vzz. These counts move charge from anions to cations, so they compare only between sites with like neighbours, and to about 0.03 electron. A positive imbalance makes Vzz more positive, but uneven p orbitals, which aren't counted, often outweigh it.", "The isomer shift is against a source in Pt, from the density at the nucleus by a straight line that is fitted to the measured shifts of 12 sites. It misses those by nearly a fifth of their range, so the shift isn't given as a value.", "The remaining notes are on the crystal's structure and ground state.", "At its size, the gap in r²SCAN+rVV10 is typically 20 to 40% too narrow, by our tests, and can be under half the real one."]}, "run_times": {"this_property": ["r²SCAN+rVV10 single point with electric field gradients (12 atoms, 144 k-points): 29 s on 4 vCPUs (Intel Xeon).", "r²SCAN+rVV10 single point (12 atoms, 144 k-points): 65 s on 4 vCPUs (Intel Xeon).", "Together these used 6.3 vCPU-minutes."]}}